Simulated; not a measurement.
{"formula": "Y2Co3Ge", "space_group": "R-3m", "property": "magnetic ground state among collinear orders", "method": {"name": "r²SCAN", "program": "dft", "known_error": "On metals of V to Ni other than oxides and halides in our tests, it told rightly whether a magnet has a net moment or is an antiferromagnet in 82 of 96, made strong magnets' net moments 14% too large on average, and gave moments to 13 of 22 that have no magnetic order. Its competing phases and elements may have used any of our builds. Put on one zero, their energies agreed within 0.13 meV per atom in nine of ten, but about one magnetic run in fifty ended in another state."}, "notes": ["The moments are spins alone, and a site's is that within a sphere whose radius is about 0.4 of its atom's shortest bond.", "Moments that are too large can reverse the polarisation's sign, as they do in iron.", "r²SCAN puts the magnetic metals Cr, Fe and Co too low in energy beside many of their compounds, so one that has been made can seem unstable, most of all where that element is among its competing phases.", "In our tests r²SCAN made most magnetic metals' net moments too large, a few by over half. A weak moment can be several times too large, and even a large one may not be real."], "caution": "Some of these results are doubtful; see the notes after them.", "values": {"magnetic_order": "ferromagnetic", "kind_of_order_is_decided_in_this_method": true, "net_moment_μB_per_formula_unit": 3.74, "magnetisation_T": 0.44, "site_moments_μB": {"Y": -0.23, "Co": 1.7, "Ge": -0.03}, "spin_polarisation_at_fermi_level_percent": -13, "list_of_orders": [{"order": "parallel spins", "energy_meV_per_magnetic_atom": 0}, {"order": "spins opposed in none of the Co–Co pairs at 2.55 Å and half at 4.64 Å", "energy_meV_per_magnetic_atom": 6.6}, {"order": "spins opposed in none of the Co–Co pairs at 2.55 Å and all at 4.64 Å", "energy_meV_per_magnetic_atom": 17.8}, {"order": "spins opposed in 1/3 of the Co–Co pairs at 2.55 Å and 1/3 at 4.64 Å", "energy_meV_per_magnetic_atom": 118}]}, "structure": {"cell": {"a": 5.107, "c": 13.208}, "sites": [["Y", "6c", 0, 0, 0.3822], ["Co", "9d", 0.5, 0, 0.5], ["Ge", "3a", 0, 0, 0]], "relaxed_in": "r²SCAN", "starting_structure": "a calculated one from the Open Quantum Materials Database"}, "ground_state": {"method": "r²SCAN", "program": "dft", "energy_above_hull_meV_per_atom": 166}, "notes_on_the_results": {"notes": ["By their coarse meshes of k-points, the list's energies can be several meV off.", "The polarisation is averaged over about 0.1 eV, and is negative since it favours the minority spin.", "This is the lowest state found from 15 collinear starts. The list's distances and energies, per Co, are from rougher runs with fewer k-points, on the structure relaxed from parallel spins. With the two compared states relaxed and with the full k-points, the best other state of short period (spins opposed in none of the pairs at 2.55 Å and all at 4.64 Å) lies 16.6 meV per Co higher. An order that turns over less often, as with two layers up and two down, or unevenly, as with one spin in four, lies closer to parallel spins, at +6.3 meV per Co with the full k-points, but isn't counted as the best other state. The list leaves out further states, from +127 up."]}}